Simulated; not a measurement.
{"formula": "ZnBeSe2", "space_group": "Cm", "property": "large polarons", "method": {"name": "r²SCAN, by Fröhlich's model and Feynman's solution of it, from the band masses, the Born charges and the vibrations at Γ", "program": "dft", "known_error": "In our tests on six simple semiconductors and halides, the electrons' coupling lay within 20% of the value that follows from measurements in five (listed by Devreese, arXiv:cond-mat/0004497) and was half of it in CuCl (whose measured phonon we took from memory), and holes, edges of d or f bands and compounds of Pb, Bi or Po weren't tested."}, "notes": ["Spin–orbit coupling is left out. Where an edge is made of the levels of Se, other than s levels, it can change that carrier's mass severalfold, and the other values change with the mass.", "Masses are in electron masses, at the polar phonons' energy from each band edge, and α is the Fröhlich coupling. The model leaves out short-range forces, which can trap a carrier whatever its α.", "The remaining notes are on the crystal's structure and ground state.", "The gap in r²SCAN is typically 20 to 30% too narrow, by our tests."], "values": {"electron_frohlich_coupling": 0.442, "electron_polaron_binding_meV": 19, "electron_polaron_mass_m_e": 0.26, "hole_frohlich_coupling": 0.792, "hole_polaron_binding_meV": 34, "hole_polaron_mass_m_e": 0.79, "mean_longitudinal_polar_phonon_meV": 43}, "structure": {"cell": {"a": 14.188, "b": 3.81, "c": 6.641, "beta": 117.47}, "sites": [["Zn", "2a", 0, 0, 0], ["Zn", "2a", 0.2423, 0, 0.9102], ["Be", "2a", 0.4933, 0, 0.4895], ["Be", "2a", 0.7495, 0, 0.4188], ["Se", "2a", 0.0499, 0, 0.6962], ["Se", "2a", 0.3108, 0, 0.3231], ["Se", "2a", 0.5685, 0, 0.2525], ["Se", "2a", 0.8082, 0, 0.7921]], "relaxed_in": "r²SCAN", "starting_structure": "a calculated one from the Alexandria database"}, "ground_state": {"method": "r²SCAN", "program": "dft", "energy_above_hull_meV_per_atom": 36, "magnetic_order": "none"}, "notes_on_the_results": {"notes": ["ε∞ is 5.93 and ε₀ is 8.50, and 1/ε∞ − 1/ε₀, as a mean over directions, is 0.0509. The longitudinal polar modes that screen most lie between 27 and 66 meV.", "Electrons, at Γ: the conductivity mass is 0.24, and α uses ⟨√m⟩² = 0.22. Summed over the polar modes, α is 0.44, and with a mean phonon of 43 meV the length √(ħ/2mω) is 20.1 Å. The polaron is bound by 18.9 meV, and its mass is 0.26.", "Holes, at Γ: the conductivity mass is 0.66, and α uses ⟨√m⟩² = 0.72. Summed over the polar modes, α is 0.79, and with a mean phonon of 43 meV the length √(ħ/2mω) is 11.1 Å. The polaron is bound by 34.1 meV, and its mass is 0.79. With the band's anisotropy, the coupling adds to the polaron's mass, to first order, as α = 1.05 would in a round band. By direction and band, the masses run from about 0.18 to 1.6 or more, so one mass stands for them only roughly.", "Each band within 0.12 eV of an edge is calculated out to 0.4 Å⁻¹ from it, and interpolated smoothly between the calculated directions. The conductivity mass is from the carriers' mean squared speed in those bands, by Boltzmann's weights. Their kT is set to two fifths of the phonons' energy, so that a parabolic band's current would be carried at that energy.", "For the coupling and the range of masses, a band is taken as a parabola in each direction, which understates α and the polaron's mass where it flattens further out. Where it doesn't reach the phonons' energy, the parabola is fitted where it comes nearest to that, and is rough. In the coupling, a split-off band counts by its Boltzmann factor at 300 K, or is left out if it's over 0.04 eV away and flat in some direction. A polaron's mass is the conductivity mass times the factor that Feynman's whole solution gives for the ellipsoid that best fits its band."]}, "run_times": {"this_property": ["r²SCAN DFPT Γ-point phonons, permittivity and Born charges with their ground state (8 atoms, 60 k-points, 270-point k-mesh for the density and further k-points of its own for the field's response): 84 s on 16 vCPUs (Intel Xeon).", "r²SCAN single point with band energies, 3 runs (8 atoms, 60 k-points): from 9 s (bands at 15 k-points) to 28 s (bands at 105 k-points) on 4 vCPUs (Intel Xeon), summing to 46 s.", "Together these used 25 vCPU-minutes."]}}